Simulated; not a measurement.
{"material": "amorphous SiO₂/largely crystalline HfO₂ with an oxide layer of Lu, at 3.6×10¹⁴ cations/cm²", "family": "thinner and thicker dipole layers between amorphous silica and largely crystalline hafnia", "design": {"dopant": "Lu", "codopant": null, "share": 50, "cations": 4}, "added_cations_1e14_per_cm2": {"Lu": 3.63}, "method": "Learned potentials made this structure. NEP89 quenched the two films, and PET-MAD relaxed them, and then, with every mass set to 25 u, melted the middle of the stack at 5000 K, held it at 3200 K for 4.5 ps, cooled it to 1400 K in 9 ps and then to 100 K, and relaxed it. r²SCAN at 500 eV (PAW, Γ point, dipole correction) then relaxed it for up to 12 steps, towards 0.12 eV/Å. Atoms tagged 0 stayed where the potentials put them, and those tagged 2 moved as one body. The undoped stacks' and crystalline oxides' values were calculated beforehand in the DFT code, with the same PAW files. A threshold shift is the vacuum step of a blank, which is the same stack with a layer of HfO₂, less this stack's. The blank's layer has as many cations as this one. What HSE06 adds to the blank is taken from a blank with eight. No cell was tested for whether bonds still join the silica to the hafnia.", "check_against_measurements": "At this dose the method failed its check. With La, Al and Y, mean shifts from the blank were 0.165 V off, where predicting no shift gives 0.166, though the three came out in the measured order. From the stack with no layer, which wasn't the check's zero, they were 0.05 V off. The measured values were interpolated or scaled from other doses, and the other elements and quantities are unchecked at this one. No measured shift was compared for Lu.", "limits": "There is no silicon channel, gate metal or fixed charge, and the layer was put at the interface by hand. The potentials have no explicit long-range electrostatics. PET-MAD's energies favour large dipoles more than r²SCAN's do, so it probably exaggerates differences between layers. The slab's free faces can set its gap. The melt's height is fixed by an assumed volume for each oxide, which the added thickness mostly repeats.", "note": "This is one small glass. Its step scatters from glass to glass by 0.6 to 1.2 V, depending on the layer, so only the mean of many is a prediction. A state's shares are as the DFT code divides it among the atoms, and another division would give other shares.", "zero_of_the_shifts": "The blank only adds HfO₂ to HfO₂, which should shift nothing, yet its vacuum step lies 0.21 ± 0.05 V from that of the stack with no layer, for an unknown cause. So the zero of these shifts is unsure by about that much, and those from the blank were mostly more negative than the measured ones. This layer's mean shift is negative from the blank and positive from the stack with no layer, so the calculation doesn't show which way it moves a threshold.", "threshold_shift_of_all_cells_V": {"mean": -0.047, "standard_error": 0.087, "cells": 128, "mean_from_the_stack_with_no_layer": 0.166}, "r2SCAN": {"vacuum_step_hafnia_less_silica_eV": -1.276, "slab_gap_eV": 4.237, "highest_filled_state_shares": {"O": 0.9, "Si": 0.0, "Hf": 0.03, "Lu": 0.06}, "lowest_empty_state_shares": {"O": 0.4, "Si": 0.0, "Hf": 0.6, "Lu": 0.0}, "threshold_shift_V": -0.603, "largest_force_left_eV_per_angstrom": 0.769, "dopants": {"Lu": {"effective_coordination_number": 4.55, "oxygen_bond_angstrom": 2.158, "share_of_its_oxygens_on_Si": 0.43, "share_of_its_oxygens_on_Hf": 0.57}}, "Si_O_Si_bridges": 45, "oxygens_on_one_Si": 7, "O_O_bonds": 0}, "structure_from_the_learned_potentials": {"cell_angstrom": [10.5, 10.5, 28.0], "elements": "O Si Si O O Si Si O O Si O O O O O O Si Si O O O O O Si O O O O O Si O O Si Si Si O O O O O Si O Si O O Si O Si O O O O O O Si Si Si O Si O Si O O O O O Si Si Si O O O O O Hf O O O O O Hf O Hf O Hf O O O O Hf O O O O O Hf O Hf Hf O Hf O O Hf Hf O O O O Hf O O Hf O O Hf Hf O Hf Hf O Hf Hf O O O Hf O O O O Hf O Hf O O Hf Hf O O O O O O O Lu Lu Lu O O O O Lu O", "tags": "1000100101101101111100110000111110100111001011001001100111001011001001112222122121212212112222211222212112121122122112121111112121122112221111111111111111", "positions_angstrom": [[2.057, 2.608, 11.09], [0.858, 0.258, 6.723], [0.683, 7.931, 6.375], [0.767, 7.976, 8.005], [3.883, 1.594, 15.515], [5.648, 7.048, 6.63], [1.409, 3.101, 6.788], [3.9, 5.706, 12.418], [6.904, 7.275, 5.577], [5.144, 0.597, 10.062], [0.085, 9.141, 12.283], [8.52, 2.298, 8.251], [3.604, 9.851, 16.985], [4.699, 0.247, 11.57], [2.857, 6.079, 8.095], [2.637, 9.557, 12.782], [2.309, 5.717, 12.084], [2.812, 2.772, 15.377], [10.367, 7.953, 15.177], [1.858, 8.728, 10.349], [10.346, 3.455, 6.53], [1.143, 9.414, 5.841], [10.369, 2.276, 12.566], [9.286, 9.406, 11.224], [4.306, 6.373, 5.974], [8.108, 4.556, 7.029], [7.948, 8.412, 7.662], [8.141, 2.042, 5.777], [8.725, 0.318, 11.697], [7.586, 2.587, 9.574], [9.086, 6.045, 12.247], [2.096, 5.652, 10.496], [4.986, 6.637, 11.556], [8.178, 8.204, 6.041], [4.313, 9.58, 12.638], [1.36, 10.481, 8.246], [1.685, 6.778, 5.847], [3.781, 1.324, 9.418], [5.843, 9.721, 9.463], [1.61, 7.112, 12.602], [8.206, 0.493, 6.331], [6.148, 6.028, 7.778], [8.812, 1.876, 12.19], [6.993, 0.261, 7.426], [1.34, 4.602, 12.774], [1.619, 8.632, 11.952], [1.627, 2.932, 8.375], [8.802, 3.104, 6.854], [9.984, 9.548, 9.776], [5.395, 8.51, 7.359], [6.852, 3.969, 9.28], [2.088, 2.469, 13.909], [4.58, 6.383, 10.011], [9.749, 0.4, 6.845], [2.838, 5.842, 6.501], [2.763, 2.618, 9.58], [8.055, 6.567, 11.134], [4.634, 8.148, 11.94], [6.639, 9.308, 8.094], [1.596, 1.596, 6.155], [1.35, 2.928, 12.551], [2.412, 4.269, 6.215], [6.535, 6.28, 11.715], [6.392, 1.601, 9.987], [9.667, 7.594, 5.852], [8.064, 9.692, 5.336], [3.359, 5.487, 9.477], [0.899, 9.18, 9.096], [7.376, 5.182, 8.346], [8.166, 6.066, 9.542], [8.529, 2.759, 10.869], [3.74, 3.918, 9.475], [4.657, 6.518, 20.852], [4.326, 8.267, 22.663], [3.178, 10.018, 22.238], [7.135, 4.768, 22.617], [8.431, 4.79, 18.821], [9.58, 8.271, 22.661], [7.178, 10.021, 20.658], [9.814, 1.366, 15.25], [0.514, 1.268, 21.131], [8.512, 8.208, 18.76], [5.771, 4.767, 21.139], [0.874, 9.954, 16.825], [3.181, 3.017, 22.235], [1.883, 4.773, 22.613], [3.426, 1.102, 18.758], [7.184, 6.512, 20.656], [6.742, 4.198, 16.575], [7.347, 9.874, 18.548], [4.654, 3.018, 20.844], [4.652, 10.02, 20.853], [9.905, 6.521, 20.848], [1.882, 1.268, 22.604], [9.579, 4.773, 22.664], [2.192, 9.952, 18.489], [0.804, 4.603, 18.932], [8.434, 6.518, 22.241], [5.769, 1.27, 21.142], [9.577, 1.264, 22.659], [8.432, 3.019, 22.246], [3.28, 8.226, 18.92], [1.929, 3.022, 20.651], [2.553, 2.936, 18.643], [4.744, 4.937, 17.007], [7.184, 3.018, 20.659], [3.315, 4.81, 18.594], [9.905, 3.022, 20.855], [4.68, 2.976, 17.765], [10.333, 1.259, 17.147], [9.898, 10.018, 20.842], [7.138, 8.268, 22.609], [9.884, 4.884, 17.416], [1.929, 10.015, 20.65], [1.933, 6.517, 20.651], [7.022, 3.232, 18.338], [7.342, 6.504, 18.488], [4.323, 1.272, 22.663], [4.68, 8.206, 17.431], [3.181, 6.517, 22.239], [3.514, 4.216, 15.526], [4.874, 1.029, 17.133], [2.17, 6.477, 18.522], [1.711, 2.629, 16.689], [0.73, 6.463, 17.157], [0.87, 1.302, 18.955], [0.52, 4.772, 21.136], [8.768, 6.543, 16.997], [1.885, 8.27, 22.608], [8.962, 10.313, 17.479], [0.752, 8.321, 18.951], [8.432, 10.017, 22.24], [7.135, 1.272, 22.618], [10.03, 8.197, 17.287], [5.984, 8.279, 19.038], [4.325, 4.764, 22.658], [0.518, 8.272, 21.133], [5.767, 8.269, 21.139], [5.053, 9.771, 14.0], [6.36, 1.226, 18.897], [5.938, 4.876, 19.001], [6.152, 9.717, 16.877], [9.018, 2.818, 17.445], [8.396, 9.485, 14.222], [9.717, 4.581, 15.335], [8.184, 2.989, 15.331], [10.288, 9.923, 14.45], [6.815, 0.097, 14.712], [3.481, 6.661, 16.909], [6.699, 1.638, 16.205], [5.979, 6.669, 16.985], [8.223, 8.221, 11.119], [10.167, 6.18, 14.049], [7.783, 2.016, 13.417]]}, "structure_after_r2SCAN": {"cell_angstrom": [10.5, 10.5, 28.0], "elements": "O Si Si O O Si Si O O Si O O O O O O Si Si O O O O O Si O O O O O Si O O Si Si Si O O O O O Si O Si O O Si O Si O O O O O O Si Si Si O Si O Si O O O O O Si Si Si O O O O O Hf O O O O O Hf O Hf O Hf O O O O Hf O O O O O Hf O Hf Hf O Hf O O Hf Hf O O O O Hf O O Hf O O Hf Hf O Hf Hf O Hf Hf O O O Hf O O O O Hf O Hf O O Hf Hf O O O O O O O Lu Lu Lu O O O O Lu O", "tags": "1000100101101101111100110000111110100111001011001001100111001011001001112222122121212212112222211222212112121122122112121111112121122112221111111111111111", "positions_angstrom": [[2.171, 2.593, 10.975], [0.858, 0.258, 6.723], [0.683, 7.931, 6.375], [0.767, 7.976, 8.005], [4.16, 1.308, 15.079], [5.648, 7.048, 6.63], [1.409, 3.101, 6.788], [4.078, 5.672, 12.398], [6.904, 7.275, 5.577], [5.207, 0.597, 10.036], [0.459, 9.187, 12.109], [8.52, 2.298, 8.251], [3.978, 9.571, 16.538], [4.789, 0.251, 11.557], [2.857, 6.079, 8.095], [2.875, 9.432, 12.77], [2.501, 5.654, 12.034], [3.106, 2.508, 15.023], [10.392, 7.915, 14.871], [2.094, 8.719, 10.18], [10.346, 3.455, 6.53], [1.143, 9.414, 5.841], [10.454, 2.354, 12.424], [9.36, 9.412, 11.43], [4.306, 6.373, 5.974], [8.108, 4.556, 7.029], [7.948, 8.412, 7.662], [8.141, 2.042, 5.777], [8.952, 0.477, 11.145], [7.613, 2.613, 9.573], [9.238, 5.951, 12.122], [2.256, 5.494, 10.467], [5.132, 6.565, 11.469], [8.178, 8.204, 6.041], [4.53, 9.478, 12.518], [1.36, 10.481, 8.246], [1.685, 6.778, 5.847], [3.846, 1.27, 9.351], [5.888, 9.712, 9.473], [1.791, 7.065, 12.462], [8.206, 0.493, 6.331], [6.148, 6.028, 7.778], [8.962, 1.858, 11.928], [6.993, 0.261, 7.426], [1.545, 4.544, 12.76], [1.903, 8.578, 11.769], [1.627, 2.932, 8.375], [8.802, 3.104, 6.854], [10.047, 9.3, 9.878], [5.395, 8.51, 7.359], [6.852, 3.969, 9.28], [2.232, 2.242, 13.66], [4.724, 6.22, 9.953], [9.749, 0.4, 6.845], [2.838, 5.842, 6.501], [2.842, 2.574, 9.47], [8.167, 6.567, 11.077], [4.707, 8.096, 11.692], [6.639, 9.308, 8.094], [1.596, 1.596, 6.155], [1.466, 2.893, 12.408], [2.412, 4.269, 6.215], [6.667, 6.238, 11.711], [6.442, 1.613, 10.008], [9.667, 7.594, 5.852], [8.064, 9.692, 5.336], [3.471, 5.398, 9.392], [0.899, 9.18, 9.096], [7.376, 5.182, 8.346], [8.211, 6.063, 9.49], [8.552, 2.968, 10.832], [3.852, 3.835, 9.269], [5.045, 6.236, 20.421], [4.715, 7.986, 22.232], [3.567, 9.736, 21.806], [7.524, 4.486, 22.186], [8.803, 4.534, 18.426], [9.968, 7.989, 22.229], [7.567, 9.74, 20.226], [10.076, 1.091, 14.925], [0.903, 0.986, 20.699], [8.857, 7.926, 18.368], [6.16, 4.486, 20.707], [1.257, 9.745, 16.4], [3.57, 2.736, 21.803], [2.272, 4.492, 22.182], [3.827, 0.808, 18.327], [7.573, 6.23, 20.224], [7.1, 3.912, 16.196], [7.684, 9.59, 18.136], [5.043, 2.736, 20.413], [5.041, 9.739, 20.421], [10.294, 6.24, 20.416], [2.27, 0.986, 22.172], [9.967, 4.492, 22.232], [2.589, 9.68, 18.059], [1.197, 4.364, 18.501], [8.823, 6.237, 21.809], [6.158, 0.988, 20.711], [9.965, 0.982, 22.227], [8.821, 2.737, 21.814], [3.663, 7.941, 18.46], [2.317, 2.74, 20.22], [2.977, 2.658, 18.248], [5.105, 4.657, 16.579], [7.573, 2.737, 20.228], [3.699, 4.547, 18.157], [10.293, 2.74, 20.424], [5.028, 2.684, 17.326], [10.679, 1.026, 16.817], [10.287, 9.736, 20.411], [7.526, 7.986, 22.178], [10.256, 4.63, 17.032], [2.317, 9.734, 20.219], [2.322, 6.236, 20.219], [7.392, 2.942, 17.966], [7.693, 6.215, 18.06], [4.712, 0.991, 22.232], [5.052, 7.915, 16.964], [3.569, 6.235, 21.807], [3.843, 3.933, 15.128], [5.235, 0.748, 16.648], [2.532, 6.213, 18.061], [2.047, 2.368, 16.351], [1.081, 6.228, 16.67], [1.263, 1.013, 18.559], [0.908, 4.49, 20.705], [9.127, 6.275, 16.579], [2.274, 7.988, 22.176], [9.346, 10.038, 17.12], [1.146, 8.052, 18.528], [8.821, 9.736, 21.808], [7.524, 0.991, 22.187], [10.344, 7.969, 16.938], [6.342, 7.997, 18.595], [4.714, 4.482, 22.226], [0.907, 7.99, 20.701], [6.156, 7.988, 20.707], [5.494, 9.505, 13.757], [6.718, 0.939, 18.474], [6.299, 4.598, 18.576], [6.564, 9.399, 16.431], [9.335, 2.519, 17.125], [8.876, 9.51, 13.141], [10.048, 4.279, 15.015], [8.495, 2.749, 14.973], [10.806, 9.784, 14.168], [7.321, -0.2, 14.297], [3.834, 6.384, 16.449], [7.043, 1.322, 15.778], [6.345, 6.377, 16.539], [8.294, 8.188, 11.143], [10.35, 6.029, 13.87], [7.926, 1.768, 13.174]]}, "run_times": ["melt and quench of 2 cells with the learned potential PET-MAD, 64 runs (154 atoms): 1,735 to 4,875 s each on 4 vCPUs (AMD EPYC, Intel Xeon).", "r²SCAN relaxation, 128 runs (154 atoms): 93 to 988 s each on 16 vCPUs (AMD EPYC, Intel Xeon).", "HSE06 single point, 4 runs (154 atoms): 385 to 633 s each on 16 vCPUs (AMD EPYC, Intel Xeon)."]}